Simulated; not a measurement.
{"formula": "YSc5N6", "space_group": "C2/m", "property": "shifts of the vibrations at Γ with pressure", "method": {"name": "harmonic modes at Γ, from force constants by perturbation theory in r²SCAN, in cells with 1% less and more volume, with the shape and atoms relaxed", "program": "The DFT code, with our own scripts for the modes and their slopes", "known_error": "In our tests on 14 insulators without moments, half of 62 measured slopes, all under 10 cm⁻¹ per GPa, were met within 0.4, and nine in ten within 1.1."}, "notes": ["A Grüneisen parameter is −d ln ν/d ln V, and a slope is that times the frequency over the bulk modulus, both at zero pressure and 0 K.", "Polar modes are taken at their transverse frequencies.", "In our tests, two codes' Grüneisen parameters differed by up to 0.15 for lines above 170 cm⁻¹, and mostly by up to 0.4 for those from 90 to 150, and none under 90 was compared.", "The cell's angles change too, so the axes' changes needn't add up to the volume's."], "caution": "The crystal's structure or ground state is in some doubt; see the notes after the results.", "values": {"highest_mode_slope_cm-1_per_GPa": 3.6, "highest_mode_gruneisen_parameter": 1.12, "least_gruneisen_parameter_of_modes_from_50_cm-1": 0.97, "modes": [{"frequency_cm-1": 186, "symmetry": "Bu", "allowed_in": "infrared", "gruneisen_parameter": 2.49, "slope_cm-1_per_GPa": 2.3, "kinetic_energy_and_motion": "Sc 63%, Y 36%"}, {"frequency_cm-1": 190, "symmetry": "Au", "allowed_in": "infrared", "gruneisen_parameter": 2.3, "slope_cm-1_per_GPa": 2.2, "kinetic_energy_and_motion": "Sc 70%, Y 30%"}, {"frequency_cm-1": 203, "symmetry": "Bu", "allowed_in": "infrared", "gruneisen_parameter": 2.59, "slope_cm-1_per_GPa": 2.6, "kinetic_energy_and_motion": "Sc 54%, Y 41%"}, {"frequency_cm-1": 204, "symmetry": "Bg", "allowed_in": "Raman", "gruneisen_parameter": 3.23, "slope_cm-1_per_GPa": 3.3, "kinetic_energy_and_motion": "Sc 97%"}, {"frequency_cm-1": 226, "symmetry": "Bu", "allowed_in": "infrared", "gruneisen_parameter": 2.88, "slope_cm-1_per_GPa": 3.2, "kinetic_energy_and_motion": "Sc 63%, N 31%"}, {"frequency_cm-1": 235, "symmetry": "Bu", "allowed_in": "infrared", "gruneisen_parameter": 3.19, "slope_cm-1_per_GPa": 3.7, "kinetic_energy_and_motion": "N 69%, Sc 19%; stretches Sc–N"}, {"frequency_cm-1": 237, "symmetry": "Au", "allowed_in": "infrared", "gruneisen_parameter": 3.83, "slope_cm-1_per_GPa": 4.5, "kinetic_energy_and_motion": "N 58%, Sc 42%; stretches Sc–N"}, {"frequency_cm-1": 240, "symmetry": "Bg", "allowed_in": "Raman", "gruneisen_parameter": 2.61, "slope_cm-1_per_GPa": 3.1, "kinetic_energy_and_motion": "Sc 97%"}, {"frequency_cm-1": 249, "symmetry": "Bu", "allowed_in": "infrared", "gruneisen_parameter": 3.38, "slope_cm-1_per_GPa": 4.1, "kinetic_energy_and_motion": "N 47%, Sc 45%; stretches Sc–N"}, {"frequency_cm-1": 263, "symmetry": "Ag", "allowed_in": "Raman", "gruneisen_parameter": 2.89, "slope_cm-1_per_GPa": 3.8, "kinetic_energy_and_motion": "Sc 94%"}, {"frequency_cm-1": 267, "symmetry": "Au", "allowed_in": "infrared", "gruneisen_parameter": 1.75, "slope_cm-1_per_GPa": 2.3, "kinetic_energy_and_motion": "Sc 48%, Y 32%, N 20%"}, {"frequency_cm-1": 276, "symmetry": "Bg", "allowed_in": "Raman", "gruneisen_parameter": 2.84, "slope_cm-1_per_GPa": 3.9, "kinetic_energy_and_motion": "Sc 93%"}, {"frequency_cm-1": 295, "symmetry": "Bu", "allowed_in": "infrared", "gruneisen_parameter": 1.78, "slope_cm-1_per_GPa": 2.6, "kinetic_energy_and_motion": "Sc 62%, Y 28%"}, {"frequency_cm-1": 335, "symmetry": "Au", "allowed_in": "infrared", "gruneisen_parameter": 1.67, "slope_cm-1_per_GPa": 2.8, "kinetic_energy_and_motion": "Sc 78%"}, {"frequency_cm-1": 343, "symmetry": "Bu", "allowed_in": "infrared", "gruneisen_parameter": 1.83, "slope_cm-1_per_GPa": 3.1, "kinetic_energy_and_motion": "Sc 73%"}, {"frequency_cm-1": 349, "symmetry": "Bg", "allowed_in": "Raman", "gruneisen_parameter": 1.9, "slope_cm-1_per_GPa": 3.3, "kinetic_energy_and_motion": "Sc 86%"}, {"frequency_cm-1": 359, "symmetry": "Ag", "allowed_in": "Raman", "gruneisen_parameter": 1.49, "slope_cm-1_per_GPa": 2.6, "kinetic_energy_and_motion": "Sc 97%"}, {"frequency_cm-1": 398, "symmetry": "Bg", "allowed_in": "Raman", "gruneisen_parameter": 1.68, "slope_cm-1_per_GPa": 3.3, "kinetic_energy_and_motion": "N 97%; stretches Sc–N"}, {"frequency_cm-1": 406, "symmetry": "Ag", "allowed_in": "Raman", "gruneisen_parameter": 1.62, "slope_cm-1_per_GPa": 3.2, "kinetic_energy_and_motion": "N 96%; stretches Sc–N"}, {"frequency_cm-1": 411, "symmetry": "Bu", "allowed_in": "infrared", "gruneisen_parameter": 1.32, "slope_cm-1_per_GPa": 2.7, "kinetic_energy_and_motion": "N 86%"}, {"frequency_cm-1": 429, "symmetry": "Au", "allowed_in": "infrared", "gruneisen_parameter": 1.45, "slope_cm-1_per_GPa": 3.1, "kinetic_energy_and_motion": "N 96%; stretches Sc–N"}, {"frequency_cm-1": 440, "symmetry": "Bu", "allowed_in": "infrared", "gruneisen_parameter": 1.07, "slope_cm-1_per_GPa": 2.3, "kinetic_energy_and_motion": "Sc 91%"}, {"frequency_cm-1": 447, "symmetry": "Bg", "allowed_in": "Raman", "gruneisen_parameter": 1.02, "slope_cm-1_per_GPa": 2.2, "kinetic_energy_and_motion": "N 85%, Sc 15%"}, {"frequency_cm-1": 461, "symmetry": "Ag", "allowed_in": "Raman", "gruneisen_parameter": 1.28, "slope_cm-1_per_GPa": 2.9, "kinetic_energy_and_motion": "N 96%"}, {"frequency_cm-1": 475, "symmetry": "Bg", "allowed_in": "Raman", "gruneisen_parameter": 0.97, "slope_cm-1_per_GPa": 2.3, "kinetic_energy_and_motion": "N 94%"}, {"frequency_cm-1": 483, "symmetry": "Bu", "allowed_in": "infrared", "gruneisen_parameter": 1.29, "slope_cm-1_per_GPa": 3.1, "kinetic_energy_and_motion": "N 96%"}, {"frequency_cm-1": 497, "symmetry": "Bu", "allowed_in": "infrared", "gruneisen_parameter": 1.27, "slope_cm-1_per_GPa": 3.1, "kinetic_energy_and_motion": "N 98%; stretches Y–N and Sc–N"}, {"frequency_cm-1": 501, "symmetry": "Bg", "allowed_in": "Raman", "gruneisen_parameter": 1.37, "slope_cm-1_per_GPa": 3.4, "kinetic_energy_and_motion": "N 99%; stretches Y–N and Sc–N"}, {"frequency_cm-1": 544, "symmetry": "Au", "allowed_in": "infrared", "gruneisen_parameter": 1.12, "slope_cm-1_per_GPa": 3.0, "kinetic_energy_and_motion": "N 98%; stretches Sc–N"}, {"frequency_cm-1": 551, "symmetry": "Ag", "allowed_in": "Raman", "gruneisen_parameter": 1.17, "slope_cm-1_per_GPa": 3.2, "kinetic_energy_and_motion": "N 99%; stretches Sc–N"}, {"frequency_cm-1": 569, "symmetry": "Ag", "allowed_in": "Raman", "gruneisen_parameter": 1.27, "slope_cm-1_per_GPa": 3.6, "kinetic_energy_and_motion": "N 100%"}, {"frequency_cm-1": 569, "symmetry": "Au", "allowed_in": "infrared", "gruneisen_parameter": 1.19, "slope_cm-1_per_GPa": 3.4, "kinetic_energy_and_motion": "N 99%"}, {"frequency_cm-1": 643, "symmetry": "Ag", "allowed_in": "Raman", "gruneisen_parameter": 1.12, "slope_cm-1_per_GPa": 3.6, "kinetic_energy_and_motion": "N 100%"}], "bulk_modulus_GPa": 202, "percent_change_of_axes_for_1_percent_of_volume": {"a": 0.33, "b": 0.34, "c": 0.33}}, "structure": {"cell": {"a": 5.6, "b": 9.701, "c": 5.595, "beta": 109.46}, "sites": [["Y", "2a", 0, 0, 0], ["Sc", "2d", 0, 0.5, 0.5], ["Sc", "4g", 0, 0.3337, 0], ["Sc", "4h", 0, 0.1689, 0.5], ["N", "4i", 0.2582, 0, 0.7446], ["N", "8j", 0.2434, 0.3284, 0.7453]], "relaxed_in": "r²SCAN", "starting_structure": "a calculated one from the Alexandria database"}, "ground_state": {"method": "r²SCAN", "program": "dft", "energy_above_hull_meV_per_atom": 39, "magnetic_order": "none"}, "notes_on_the_results": {"notes": ["A separate calculation of its harmonic spectrum, by frozen waves, found no imaginary mode at its own wavevectors.", "The remaining notes are on the crystal's structure and ground state.", "In r²SCAN, a gap as narrow as this crystal's is often half the real one, or less."]}, "run_times": {"this_property": ["r²SCAN relaxation in a fixed cell, 7 runs (12 atoms, 288 k-points): from 7 s (1 step) to 27 s (3 steps) on 16 vCPUs (AMD EPYC), summing to 1.8 min.", "r²SCAN DFPT Γ-point phonons with their ground state, 3 runs (12 atoms, 180 k-points): 21 to 33 s each on 16 vCPUs, summing to 81 s.", "Together these used 50 vCPU-minutes."]}}